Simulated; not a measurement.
{"formula": "Mg2Mn3ScS8", "space_group": "C2/m", "property": "band gap", "method": {"name": "HSE06, without phonons or spin–orbit coupling", "program": "dft", "known_error": "In our tests on 44 magnetic insulators of 3d metals, HSE06 missed the measured gap, mostly an edge of absorption, by 0.7 eV on average, and was usually too wide."}, "notes": ["The least direct gap is taken within one spin.", "HSE06's band edges were sought on its k-mesh, at points where the ground state's bands lie at or near their edges, and where its own levels pointed to a narrower gap. So a place that symmetry doesn't fix is usually taken from those bands, and is only rough.", "HSE06 can hold up moments and open a false gap in a compound that is really a metal, as many with one d electron or a mixed valence are.", "Coordinates of k are in the reciprocal axes of the conventional cell.", "The remaining notes are on the crystal's structure and ground state.", "r²SCAN can give a metal moments that are too large, or that the real one lacks, and can choose the wrong order."], "caution": "The crystal's structure or ground state is in some doubt; see the notes after the results.", "values": {"band_gap_eV": 0.05, "gap_type": "between opposite spins", "valence_top_at": "near k = (0.59, 0, −0.33)", "conduction_bottom_at": "zone-boundary point k = (1, 0, 0)", "least_direct_gap_eV": 0.21, "least_direct_gap_at": "zone-boundary point k = (1, 0, 0)"}, "structure": {"cell": {"a": 12.43, "b": 7.504, "c": 7.506, "beta": 127.13}, "sites": [["Mg", "4i", 0.376, 0, 0.6318], ["Mn", "2a", 0, 0, 0], ["Mn", "4e", 0.25, 0.25, 0], ["Sc", "2c", 0, 0, 0.5], ["S", "4i", 0.2367, 0, 0.2243], ["S", "4i", 0.2551, 0, 0.7937], ["S", "8j", 0.0114, 0.2298, 0.7651]], "relaxed_in": "r²SCAN", "starting_structure": "a calculated one from the Alexandria database"}, "ground_state": {"method": "r²SCAN", "program": "dft", "energy_above_hull_meV_per_atom": 64, "band_gap_eV": 0.0, "magnetic_order": "ferrimagnetic"}, "notes_on_the_results": {"notes": ["The valence top is in the majority spin, and the conduction bottom in the other.", "The remaining notes are on the crystal's structure and ground state.", "The crystal's relaxation began in space group R-3m with 14 atoms in the primitive cell, and didn't keep that symmetry.", "Against the structure on which the magnetic orders were first compared, the lowest one's relaxation strains the crystal by up to 4.7% and shifts atoms by up to 0.12 Å.", "The ground state's bands, in r²SCAN, touch or overlap only slightly, and that functional can close a real gap."]}, "run_times": {"this_property": ["HSE06 single point with band energies, 3 runs (14 atoms, 60 k-points, spin-polarised): from 55 s (bands at 5 k-points) to 74 s (bands at 12 k-points) on 16 vCPUs (AMD EPYC), summing to 3.4 min.", "PBEsol+U single point, 2 runs (14 atoms, 2×2×2 k-mesh, spin-polarised): 6 to 7 s each on 4 vCPUs (AMD EPYC).", "PBEsol+U search for the lowest filling of the orbitals (14 atoms, 2×2×2 k-mesh, spin-polarised, light settings): 13 s on 4 vCPUs (AMD EPYC).", "Together these used 56 vCPU-minutes."]}}